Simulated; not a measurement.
{"formula": "TlPb2TaO6", "space_group": "C2/m", "property": "refractive index and optical absorption", "method": {"name": "r²SCAN by independent particles, moved to HSE06's gap, without excitons, local fields, phonons or spin–orbit coupling", "program": "dft", "known_error": "In our tests on 54 crystals with direct gaps over 1.2 eV, it missed the refractive index measured below the gap by 3% on average, while Abbe numbers were about a quarter too high, and absorption near the edge was often only half the measured."}, "notes": ["If p, d or f levels of Tl and Pb form a band edge, spin–orbit coupling mixes them, which can brighten a weak or forbidden transition, though not one that parity forbids, and can shrink the spread between polarisations.", "The onsets share the error of HSE06's gap. In our tests on 25 oxides of early transition metals to which it gave 2 to 4 eV, HSE06 missed the measured gap, mostly an edge of absorption, by 0.4 eV on average, and was usually too wide.", "Coordinates of k are in the reciprocal axes of the conventional cell.", "The remaining notes are on the crystal's structure and ground state.", "The gap in r²SCAN is typically 20 to 30% too narrow, by our tests."], "caution": "Some of these results are doubtful; see the notes after them.", "structure": {"cell": {"a": 9.976, "b": 5.839, "c": 6.003, "beta": 125.26}, "sites": [["Tl", "2a", 0, 0, 0], ["Pb", "4i", 0.2461, 0, 0.7202], ["Ta", "2d", 0, 0.5, 0.5], ["O", "4i", 0.2677, 0, 0.1848], ["O", "8j", 0.0552, 0.2596, 0.3269]], "relaxed_in": "r²SCAN", "starting_structure": "a calculated one, made by putting other elements into a structure from the Materials Project or the Crystallography Open Database and relaxing it with the learned potential PET-OMat"}, "values": {"refractive_index_at_long_wavelengths": 2.42, "electronic_permittivity": 5.86, "refractive_index_at_589_nm": 2.53, "refractive_index_at_589_nm_by_polarisation": {"along b": 2.5, "at 3° from c": 2.53, "nearly perpendicular to the bc plane": 2.58}, "birefringence_at_long_wavelengths": 0.07, "birefringence_at_589_nm": 0.087, "abbe_number": null, "onset_of_direct_absorption_at_1_per_μm_eV": 2.87, "onset_above_band_gap_eV": 0.37, "onset_of_direct_absorption_at_10_per_μm_eV": 4.06, "direct_absorption_at_589_nm_per_μm": 0, "efficiency_of_an_ideal_solar_cell_0.5_μm_thick_by_direct_absorption_percent": 5.0}, "ground_state": {"method": "r²SCAN", "program": "dft", "energy_above_hull_meV_per_atom": 65, "magnetic_order": "none"}, "notes_on_the_results": {"notes": ["Every transition is moved up by 0.75 eV, which makes the least direct gap 2.70 eV, as in HSE06. The band gap in HSE06 is 2.50 eV, and without phonons nothing is absorbed between the two.", "The transition across r²SCAN's least direct gap, at the zone-boundary point k = (1, 0, 0), is weak: its Kane energy 2|p|²/m is 0.53 eV, as a mean over polarisations. The first transition at that point whose mean Kane energy is 1 eV or more lies 1.14 eV higher.", "Some polarisation reaches 1 per μm at 2.77 eV, and at 3.02 eV all of them do, a spread of 0.25 eV. The first polarisation lies perpendicular to the bc plane and the last along b, 90° apart.", "Up to 10 eV, the mean ε₂, smoothed by 0.1 eV, has a peak of 8.6 at 6.4 eV.", "The mean index rises by 0.0989 from 656 to 486 nm, for an Abbe number of 15.5, which doesn't count, since the crystal absorbs at or near those wavelengths.", "Sunlight (AM1.5G) offers 6.2 mA/cm² above the band gap of 2.50 eV, of which a film 500 nm thick on a mirror, with no reflection at its front, absorbs 2.5 by direct transitions. With only the radiative loss of a perfect absorber with that gap, a film's efficiency would be 5.0%.", "Spin–orbit coupling, which is left out, narrows the least direct gap by 0.06 eV, and may move the onsets by as much."]}, "run_times": {"this_property": ["HSE06 single point with band energies (10 atoms, 4×4×4 k-mesh, bands at 1 k-point): 32 s on 16 vCPUs (AMD EPYC).", "r²SCAN single point with independent-particle optics (10 atoms, 5×5×5 k-mesh, 81 bands, k·p interpolation between the k-points): 85 s on 4 vCPUs (Intel Xeon).", "r²SCAN single point with independent-particle optics (10 atoms, 5×5×5 k-mesh, 1 k-point for the optics, 20 empty bands): 26 s on 4 vCPUs (Intel Xeon).", "Together these used 16 vCPU-minutes."]}}